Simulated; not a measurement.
{"formula": "MgMoO4·H2O", "space_group": "P-1", "property": "point defect", "of": {"defect": "Mn on Mg's site"}, "method": {"name": "DD-RSH-CAM supercell at one k-point, with the atoms held where r²SCAN left them after a search in PBEsol, and corrected for its size", "program": "VASP 6.6.1, with our DFT code for the band gap and the permittivities, and pydefect 0.10.1 for the correction", "known_error": "Only four levels of V to Ni in semiconductors were checked, which were 0.5 eV from measured ones on average and up to 1.2."}, "notes": ["Charges from +3 to −1 were calculated, in a supercell of 90 atoms whose images lie 9.8 Å apart. There, at one mean-value k-point, away from Γ, VASP relaxed 29 defect structures with PBEsol, and then, with r²SCAN, the best at each charge that the defect held. A relaxation stops, often at its first step in the second functional, once it is predicted to gain under 4 meV more in the first or 8 meV in the second, and that gain is counted. One that runs out of steps may have up to 50 meV left. The size correction (after Kumagai and Oba) uses a static permittivity of 5.4 to 7.4 by axis.", "VASP then ran DD-RSH-CAM on four of the defect's structures and on the perfect cell, with the atoms held. Those are the states that were stable in r²SCAN or might become so, with any other spin that lay lowest in PBEsol but that neither of the two could hold, and the hybrid hasn't tested any other charge. The valence-band top is the perfect cell's highest level, moved by r²SCAN's step from its k-point to the true top, and the gap of 8.1 eV is DD-RSH-CAM's by our DFT code. DD-RSH-CAM's share of exact exchange falls from 100% at short range to 35% at long range, which is the inverse of the crystal's electronic permittivity, and is half way between at 0.4 Å. Where a band edge is made of d levels whose shell isn't full, DD-RSH-CAM's gap can be far too wide: by 1 to 3 eV in the monoxides from MnO to NiO (Liu et al., 2020, J. Phys.: Condens. Matter 32, 015502). In our tests it is 0.7 eV too wide in TiO₂, whose shell is empty, and in LiCoO₂, whose cobalt has no moment, it is 6.5 eV where HSE06 gives 4.2.", "Where Mn has a partly filled d or f shell, its levels are less sure, since its structures and spins come from semilocal functionals, and a hybrid too can misplace such a shell.", "Only the nearest neighbours are listed, so longer bonds may be left out.", "The remaining notes are on the crystal's structure and ground state.", "In a wide-gap oxide of Ti, V, Nb, Ta, Mo or W, the gap in r²SCAN is typically 0 to 15% below the measured edge of absorption, by our tests."], "caution": "Some of these results are doubtful; see the notes after them.", "values": {"host_band_gap_eV": 8.1, "stable_charges": [2, 1, 0, -1], "transition_levels": [{"charges": "+2/+1", "above_valence_band_eV": 1.19, "below_conduction_band_eV": 6.91}, {"charges": "+1/0", "above_valence_band_eV": 3.25, "below_conduction_band_eV": 4.85}, {"charges": "0/-1", "above_valence_band_eV": 7.35, "below_conduction_band_eV": 0.76}]}, "structure": {"cell": {"a": 5.656, "b": 5.832, "c": 6.889, "alpha": 100.8, "beta": 95.12, "gamma": 106.34}, "sites": [["Mg", "2i", 0.1405, 0.2092, 0.1937], ["Mo", "2i", 0.2449, 0.3787, 0.7489], ["O", "2i", 0.1202, 0.1386, 0.8758], ["O", "2i", 0.1428, 0.2687, 0.4944], ["O", "2i", 0.1425, 0.6342, 0.8303], ["O", "2i", 0.4085, 0.0295, 0.2173], ["O", "2i", 0.4243, 0.5292, 0.2066], ["H", "2i", 0.3691, 0.8525, 0.1895], ["H", "2i", 0.424, 0.9057, 0.8126]], "relaxed_in": "r²SCAN", "starting_structure": "a measured one from the Crystallography Open Database"}, "ground_state": {"method": "r²SCAN", "program": "our DFT code", "energy_above_hull_meV_per_atom": 0, "magnetic_order": "none"}, "notes_on_the_results": {"notes": ["As the Fermi level rises through the gap, the defect's charge goes from +2 to +1, then 0, then −1. (+2/+1) lies 1.19 eV above the valence-band top and 6.91 eV below the conduction-band bottom. (+1/0) lies 3.25 eV above the valence-band top and 4.85 eV below the conduction-band bottom. (0/−1) lies 7.35 eV above the valence-band top and 0.76 eV below the conduction-band bottom.", "Counting from the valence-band top, the study from r²SCAN's energies, in HSE06's gap of 5.7 eV, has (+2/+1) at 1.74 eV; (+1/0) at 2.61 eV. That puts (+2/+1) 3.95 eV and (+1/0) 3.08 eV below HSE06's conduction-band bottom.", "At a charge of +2, with three unpaired electrons and 89% of the atoms' spin on one Mn, it has 6 O at 1.84 to 1.99 Å, where Mg had 6 O at 2.03 to 2.14 Å, and 3 H atoms have moved 0.7 to 0.9 Å off their sites. At a charge of +1, with four unpaired electrons and 95% of the atoms' spin on one Mn, it has 6 O at 1.90 to 2.14 Å, where Mg had 6 O at 2.03 to 2.14 Å. At a charge of 0, with five unpaired electrons and 97% of the atoms' spin on one Mn, it has 6 O at 2.06 to 2.19 Å, where Mg had 6 O at 2.03 to 2.14 Å. At a charge of −1, with four unpaired electrons and 82% of the atoms' spin on one Mn, it has 6 O at 2.02 to 2.22 Å, where Mg had 6 O at 2.03 to 2.14 Å.", "At a charge of −1, DD-RSH-CAM leaves a force of 2.7 eV/Å, net of any in the perfect cell, on an atom, so that state might gain up to some tenths of an eV by relaxing.", "In the study in r²SCAN, the last electron at a charge of −1 is bound hardly more deeply, if at all, than one that traps itself in the perfect crystal, which gains 1.00 eV with its self-interaction avoided. So it may belong or pass to the host, and that charge may not be stable."]}, "run_times": {"this_property": ["Our DFT code, r²SCAN DFPT permittivity and Born charges with their ground state (18 atoms, 48 k-points, further k-points of its own for the field's response): 13 s on 16 vCPUs (AMD EPYC).", "Our DFT code, RPA@r²SCAN dielectric matrix at one q-point with its ground state (18 atoms, 4 k-points, 883 empty bands, 150 eV screening cutoff): 14 s on 16 vCPUs (AMD EPYC).", "Our DFT code, DD-RSH-CAM single point (18 atoms, 30 k-points): 54 s on 16 vCPUs (Intel Xeon).", "Our DFT code, DD-RSH-CAM's screened stand-in single point with band energies (18 atoms, 30 k-points, bands at 4 k-points): 97 s on 16 vCPUs (Intel Xeon).", "Our DFT code, r²SCAN single point (18 atoms, 48 k-points): 9 s on 4 vCPUs (AMD EPYC).", "Our DFT code, HSE06 single point with band energies (18 atoms, 30 k-points, bands at 4 k-points): 66 s on 16 vCPUs (AMD EPYC).", "Our DFT code, r²SCAN single point with band energies (18 atoms, 100 k-points, bands at 4 k-points): 9 s on 16 vCPUs (AMD EPYC).", "Our DFT code, r²SCAN DFPT Γ-point phonons, permittivity and Born charges with their ground state (18 atoms, 48 k-points, further k-points of its own for the field's response): 34 s on 16 vCPUs (AMD EPYC).", "pydefect, finite-size charge corrections, 33 runs: 2 to 3 s each on 4 vCPUs, summing to 74 s.", "Its runs, timed or not, include those on the perfect crystal, and the semilocal search for the defect's structures."]}}